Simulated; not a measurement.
{"formula": "KLi2Bi", "space_group": "Pmmn", "property": "effective masses", "method": {"name": "r²SCAN+rVV10 without spin–orbit coupling or phonons, as the bare bands' conductivity masses, averaged over each edge's carriers at 300 K", "program": "The DFT code and BoltzTraP2 26.3.1", "known_error": "Without spin–orbit coupling, masses in compounds of Tl, Pb, Bi, Po or At can be far off, and in our tests on two lead chalcogenides were about four times the measured ones or more."}, "notes": ["A carrier's mass is the harmonic mean over directions.", "The distance to the next band is the least at one k-point, among the states within 0.1 eV of the edge.", "Spin–orbit coupling on its heavy atoms can change the masses markedly.", "The remaining notes are on the crystal's structure and ground state.", "The ground state's two gaps alone don't show whether spin–orbit coupling has inverted the bands.", "Without spin–orbit coupling, the gap in r²SCAN+rVV10 of a compound of Pb, Bi or Po can be far wider than the real one, as it is in PbTe and Bi₂Te₃.", "With spin–orbit coupling a gap in r²SCAN+rVV10 is usually too narrow, unless the bands are inverted, so it needn't be nearer the real one than the gap without."], "caution": "Some of these results are doubtful; see the notes after them.", "values": {"electron_mass_mₑ": 0.18, "electron_masses_by_direction_mₑ": {"along b": 0.16, "along a": 0.17, "along c": 0.22}, "electron_density_of_states_mass_mₑ": 0.17, "effective_density_of_conduction_states_at_300_K_per_cm3": 1.8e+18, "conduction_bottom_at": "Γ", "distance_to_the_next_conduction_band_eV": 0.79, "hole_mass_mₑ": 0.34, "hole_masses_by_direction_mₑ": {"along a": 0.14, "along b": 0.76, "along c": 6.0}, "hole_density_of_states_mass_mₑ": 0.74, "effective_density_of_valence_states_at_300_K_per_cm3": 1.6e+19, "valence_top_at": "Γ", "distance_to_the_next_valence_band_eV": 0.46}, "structure": {"origin_choice": 2, "cell": {"a": 4.858, "b": 7.163, "c": 6.544}, "sites": [["K", "2a", 0.25, 0.25, 0.1118], ["Li", "4e", 0.25, 0.0506, 0.6044], ["Bi", "2b", 0.25, 0.75, 0.3178]], "relaxed_in": "r²SCAN+rVV10", "starting_structure": "a calculated one, made by putting other elements into a structure from the Materials Project or the Crystallography Open Database and relaxing it with the learned potential PET-OMat"}, "ground_state": {"method": "r²SCAN+rVV10", "program": "dft", "energy_above_hull_meV_per_atom": 0, "magnetic_order": "none"}, "notes_on_the_results": {"notes": ["Spin–orbit coupling may invert these bands, which would make these masses false.", "The remaining notes are on the crystal's structure and ground state.", "Learned potentials relaxed some other structures of this formula and put them higher, and DFT didn't calculate them, so one may still be lower."]}, "run_times": {"this_property": ["r²SCAN+rVV10 single point with band energies (8 atoms, 120 k-points, bands at 54 k-points): 21 s on 4 vCPUs (Intel Xeon).", "r²SCAN+rVV10 single point with band energies, 5 runs (8 atoms, 120 k-points): from 5 s (bands at 127 k-points) to 12 s (bands at 320 k-points) on 16 vCPUs (Intel Xeon), summing to 39 s.", "BoltzTraP2, band interpolation and Boltzmann transport (8 atoms, 3 bands, 661 irreducible k-points): 11 s on 4 vCPUs (AMD EPYC).", "Together these used 13 vCPU-minutes."]}}